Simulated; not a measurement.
{"formula": "Ir4Si5", "space_group": "P2_1/m", "property": "a calculation that gave no result", "of": {"calculation": "a search for hops in a learned potential", "settings": {"ion": "Si", "by": "vacancy"}}, "method": {"name": "a search for hops in a learned potential, for the crystal as relaxed in r²SCAN", "program": "UPET 0.3.1, and the DFT code"}, "caution": "The crystal's structure or ground state is in some doubt; see the notes after the results.", "structure": {"cell": {"a": 5.912, "b": 3.622, "c": 12.376, "beta": 100.14}, "sites": [["Ir", "2e", 0.1043, 0.25, 0.2733], ["Ir", "2e", 0.2177, 0.25, 0.0489], ["Ir", "2e", 0.2948, 0.25, 0.7306], ["Ir", "2e", 0.2995, 0.25, 0.5009], ["Si", "2e", 0.0296, 0.25, 0.8583], ["Si", "2e", 0.4677, 0.25, 0.2246], ["Si", "2e", 0.4944, 0.25, 0.922], ["Si", "2e", 0.6438, 0.25, 0.6371], ["Si", "2e", 0.8917, 0.25, 0.4256]], "relaxed_in": "r²SCAN", "starting_structure": "a calculated one from the Materials Project"}, "ground_state": {"method": "r²SCAN", "program": "dft", "energy_above_hull_meV_per_atom": 0, "magnetic_order": "none"}, "notes_on_the_results": {"notes": ["No barrier is given for Si by vacancies, since the lowest path that was found between Si's own sites needs a hop of 2.64 Å, while Ir's lie 2.30 Å from them, so that a cycle of jumps through those, which isn't tried, may be lower. So DFT had no sound path to calculate. The search ran in the learned potential PET-MAD, in a supercell of 72 atoms that repeats every 9.4 Å, with the crystal's lattice held. The vacancy and its saddles were then relaxed again in a cell of 288 atoms (15.5 Å), whose energies are given. The vacancy is lowest at Si3. It is 0.64 eV higher at Si2, 1.50 eV higher at Si1, 1.53 eV higher at Si4 and 2.00 eV higher at Si5. Energies are counted from the vacancy's lowest form. The vacancy's lowest hops are one from Si3 to Si3, of 2.64 Å, with its saddle at 1.07 eV; one from Si3 to Si2, of 2.60 Å, at 1.66 eV; one from Si2 to Si4, of 2.65 Å, at 1.71 eV; one from Si3 to Si1, of 2.72 Å in the ac plane, at 2.01 eV; one from Si3 to Si1, of 3.39 Å in the ac plane, at 2.25 eV. Of 26 candidate hops, 10 were followed to a saddle. As the potential relaxes them, without DFT, the hops that it followed to a saddle cross the crystal along b at 1.07 eV, which fails a check and may be far off. That figure doesn't count as a value. Every barrier, place, length and energy here, but the perfect crystal's, comes from structures that the learned potential relaxed and DFT didn't. Within one search, any second potential only recalculates the energies, with no atom moved, and its figures aren't given here.", "The remaining notes are on the crystal's structure and ground state.", "Learned potentials relaxed some other structures of this formula and put them higher, and DFT didn't calculate them, so one may still be lower."]}, "run_times": {"this_calculation": ["The learned potential PET-MAD, relaxations and nudged elastic bands for a vacancy's hops, then single points of the smaller cell in PET-OMat (71 atoms, at least 10 paths, minima and saddles relaxed again with 287 atoms): 19 min on 16 vCPUs (AMD EPYC)."]}}